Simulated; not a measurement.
{"formula": "SrY2O4", "space_group": "Cmcm", "property": "point defect", "of": {"defect": "interstitial Y"}, "method": {"name": "HSE06 supercell at one k-point, with the atoms held where r²SCAN left them after a search in PBEsol, and corrected for its size", "program": "VASP 6.6.1, with our DFT code for the band gap and the permittivities, and pydefect 0.10.1 for the correction"}, "notes": ["Charges from +3 to +1 were calculated, in a supercell of 70 atoms whose images lie 10.1 Å apart. There, at one mean-value k-point, away from Γ, VASP relaxed six defect structures with PBEsol, and then, with r²SCAN, the best at each charge that the defect held. A relaxation stops, often at its first step in the second functional, once it is predicted to gain under 4 meV more in the first or 8 meV in the second, and that gain is counted. One that runs out of steps may have up to 50 meV left. The size correction (after Kumagai and Oba) uses a static permittivity of 16.2 to 19.2 by axis.", "Only its likeliest places were calculated, so a lower one may have been missed. Only the nearest neighbours are listed, so longer bonds may be left out.", "The remaining notes are on the crystal's structure and ground state.", "The gap in r²SCAN is typically 20 to 30% too narrow, by our tests."], "caution": "Some of these results are doubtful; see the notes after them.", "values": {"host_band_gap_eV": 4.7, "stable_charges": null, "transition_levels": [{"charges": "+3/+2", "above_valence_band_eV": null, "below_conduction_band_eV": null}, {"charges": "+2/+1", "above_valence_band_eV": null, "below_conduction_band_eV": null}, {"charges": "+1/0", "above_valence_band_eV": null, "below_conduction_band_eV": null}]}, "structure": {"cell": {"a": 3.363, "b": 11.15, "c": 11.096}, "sites": [["Sr", "4c", 0, 0.1128, 0.25], ["Y", "8f", 0, 0.3669, 0.0727], ["O", "4a", 0, 0, 0], ["O", "4c", 0, 0.4545, 0.25], ["O", "8f", 0, 0.2645, 0.6087]], "relaxed_in": "r²SCAN", "starting_structure": "a calculated one from the Alexandria database"}, "ground_state": {"method": "r²SCAN", "program": "our DFT code", "energy_above_hull_meV_per_atom": 32, "magnetic_order": "none"}, "notes_on_the_results": {"notes": ["VASP then ran HSE06 on two of the defect's structures and on the perfect cell, with the atoms held. Those are the states that were stable in r²SCAN or might become so, and the hybrid hasn't tested any other charge. The valence-band top is the perfect cell's highest level, moved by r²SCAN's step from its k-point to the true top, and the gap of 4.7 eV is HSE06's by our DFT code.", "As the Fermi level rises through the gap, the defect's charge seems to go from +3 to +2, then +1, then 0. (+3/+2) isn't settled: at a charge of +2, the study in r²SCAN, with self-interaction taken out, traps its electron, and the hybrid binds it less than that study does, and by under 0.6 eV if at all, on a structure from that study. (+2/+1) isn't settled: at a charge of +2, the study in r²SCAN, with self-interaction taken out, traps its electron, and the hybrid binds it less than that study does, and by under 0.6 eV if at all, on a structure from that study. (+1/0) isn't settled: at a charge of +1, a further electron may well be held like the one before it, but this method can't show by how much. It isn't known whether the defect can turn negative.", "Counting from the valence-band top, the study from r²SCAN's energies, in the same gap, has (+3/+2) at 4.08 eV; (+2/+1) not settled; (+1/0) not settled. That study's energy at a charge of +2 isn't plain r²SCAN's, whose self-interaction tends to spread a carrier. The trapped electron's energy is taken from its orbital, as calculated in the same structure without that carrier. Not all of that study's levels are settled.", "At a charge of +3, it has 4 O at 2.05 to 2.08 Å.", "With self-interaction taken out, the study in r²SCAN traps an electron 0.62 eV from the conduction-band bottom, at a charge of +2. Methods can differ by half an eV or more on such a carrier, even on one structure.", "These further numbers aren't settled. A state at a charge of +2 isn't counted, since a carrier is bound less than in r²SCAN with its self-interaction taken out. If it is counted, then by HSE06's own states, at +3 and +2, (+3/+2) lies 0.16 eV below the conduction-band bottom.", "HSE06 often makes so wide a gap too narrow, by a few tenths of an eV or, in the widest, by over 2 eV, so levels may lie further from one edge or both than is given, and one just inside the true gap may be missed.", "The remaining notes are on the crystal's structure and ground state.", "The crystal lies 32 meV per atom above another structure of this formula, a measured one (COD 2002282) in space group Pnma."], "on_the_method": {"known_error": "This sort of defect wasn't checked systematically, but donors' levels deeper than 0.1 eV were 0.3 eV from measured ones on average, and anion vacancies' 0.5 eV."}}, "run_times": {"this_property": ["Our DFT code, r²SCAN single point (14 atoms, 48 k-points): 9 s on 4 vCPUs (AMD EPYC).", "Our DFT code, HSE06 single point with band energies (14 atoms, 24 k-points, bands at 1 k-point): 30 s on 16 vCPUs (AMD EPYC).", "Our DFT code, r²SCAN single point with band energies (14 atoms, 96 k-points, bands at 4 k-points): 13 s on 4 vCPUs (AMD EPYC).", "Our DFT code, r²SCAN DFPT Γ-point phonons, permittivity and Born charges with their ground state (14 atoms, 48 k-points, further k-points of its own for the field's response): 28 s on 16 vCPUs (AMD EPYC).", "pydefect, finite-size charge corrections, 15 runs: 2 to 4 s each on 4 vCPUs, summing to 34 s.", "Its runs, timed or not, include those on the perfect crystal, and the semilocal search for the defect's structures."]}}